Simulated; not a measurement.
{"formula": "NaAgSrBr4", "space_group": "Imma", "property": "band gap", "method": {"name": "HSE06, without phonons or spin–orbit coupling, but for the values that name the coupling", "program": "dft"}, "values": {"band_gap_eV": 4.2, "gap_type": "direct", "valence_top_at": "Γ", "conduction_bottom_at": "Γ", "least_direct_gap_eV": 4.2, "band_gap_with_spin_orbit_eV": 4.14}, "structure": {"cell": {"a": 8.319, "b": 8.963, "c": 11.805}, "sites": [["Na", "4c", 0.25, 0.25, 0.25], ["Ag", "4e", 0, 0.25, 0.6552], ["Sr", "4a", 0, 0, 0], ["Br", "8h", 0, 0.0206, 0.2547], ["Br", "8i", 0.2467, 0.25, -0.0009]], "relaxed_in": "r²SCAN+rVV10", "starting_structure": "a calculated one from the Alexandria database"}, "ground_state": {"method": "r²SCAN+rVV10", "program": "dft", "energy_above_hull_meV_per_atom": 58, "band_gap_eV": 3.36, "magnetic_order": "none"}, "notes_on_the_results": {"notes": ["The gap with spin–orbit coupling is HSE06's, less the 0.06 eV that the coupling takes from the gap in r²SCAN on this structure."], "on_the_method": {"known_error": "In our tests on ten ionic halides to which it gave 4 to 6 eV, HSE06 was 1.1 to 2.6 eV narrower than the measured band gap."}}, "run_times": {"this_property": ["HSE06 single point with band energies (14 atoms, 16 k-points, bands at 3 k-points): 23 s on 16 vCPUs (Intel Xeon).", "r²SCAN single point, 2 runs (14 atoms): 19 s (3×3×3 k-mesh) and 38 s (108 k-points) on 4 vCPUs (Intel Xeon).", "r²SCAN single point with band energies (14 atoms, 3×3×3 k-mesh, bands at 55 k-points): 10 s on 16 vCPUs (Intel Xeon).", "r²SCAN single point with band energies (14 atoms, 3×3×3 k-mesh, bands at 4 k-points): 6 s on 4 vCPUs (AMD EPYC).", "r²SCAN+SOC single point with band energies (14 atoms, 3×3×3 k-mesh, with a search for the band edges over many further k-points): 15 s on 16 vCPUs (Intel Xeon).", "Together these used 17 vCPU-minutes.", "Of these, the runs added for a study of the band edges with spin–orbit coupling (methods run: r²SCAN, r²SCAN+SOC) used 11 vCPU-minutes.", "A calculation may also rest on runs that weren't added for it."]}}